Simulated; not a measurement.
{"formula": "Na2Li2RhO4", "space_group": "C2/m", "property": "refractive index and optical absorption", "method": {"name": "r²SCAN by independent particles, moved to HSE06's gap, without excitons, local fields, phonons or spin–orbit coupling", "program": "dft", "known_error": "We have no test on magnets, and in our tests on 54 other crystals with direct gaps over 1.2 eV, it missed the refractive index measured below the gap by 3% on average."}, "notes": ["The onsets share the error of HSE06's gap. In our one test on a magnet of a 4d or 5d metal HSE06's gap was about 2 eV wider than the measured one, and in 44 magnetic insulators of 3d metals it missed by 0.7 eV on average.", "Coordinates of k are in the reciprocal axes of the conventional cell.", "The remaining notes are on the crystal's structure and ground state.", "r²SCAN can choose the wrong magnetic order, or give one to a crystal that really has none."], "caution": "Some of these results are doubtful; see the notes after them.", "values": {"refractive_index_at_long_wavelengths": 2.2, "electronic_permittivity": 4.82, "refractive_index_at_589_nm": 1.97, "refractive_index_at_589_nm_by_polarisation": {"at 37° from b": 1.94, "at 29° from a": 1.95, "at 59° from b": 2.33}, "birefringence_at_long_wavelengths": 0.5, "birefringence_at_589_nm": 0.392, "abbe_number": null, "onset_of_direct_absorption_at_1_per_μm_eV": 1.73, "onset_above_band_gap_eV": 0.16, "onset_of_direct_absorption_at_10_per_μm_eV": 1.76, "direct_absorption_at_589_nm_per_μm": 18, "efficiency_of_an_ideal_solar_cell_0.5_μm_thick_by_direct_absorption_percent": 23.5}, "structure": {"cell": {"a": 10.563, "b": 3.138, "c": 7.632, "beta": 128.52}, "sites": [["Na", "4i", 0.1702, 0, 0.7865], ["Li", "4i", 0.3428, 0, 0.6274], ["Rh", "2a", 0, 0, 0], ["O", "4i", 0.2194, 0, 0.3047], ["O", "4i", 0.438, 0, 0.1056]], "relaxed_in": "r²SCAN", "starting_structure": "a calculated one from the Alexandria database"}, "ground_state": {"method": "r²SCAN", "program": "dft", "energy_above_hull_meV_per_atom": 23, "magnetic_order": "ferromagnetic", "kind_of_order_is_decided_in_this_method": false}, "notes_on_the_results": {"notes": ["Every transition is moved up by 1.50 eV, which makes the least direct gap 1.73 eV, as in HSE06. The band gap in HSE06 is 1.57 eV, and without phonons nothing is absorbed between the two.", "The transition across r²SCAN's least direct gap, at a point near k = (0.95, 0.26, −0.71), is weak: its Kane energy 2|p|²/m is 0.03 eV, as a mean over polarisations. No transition at that point up to 3.0 eV higher has a mean Kane energy of 1 eV. But absorption is strong just above that gap, so the transition across the least direct gap doesn't describe the edge.", "Some polarisation reaches 1 per μm at 1.73 eV, and at 1.85 eV all of them do, a spread of 0.11 eV. The first polarisation lies at 10° from b and the last at 21° from a, 88° apart.", "Up to 9 eV, the mean ε₂, smoothed by 0.1 eV, has 5 peaks, of which the lowest in energy and the most prominent are 4.2 at 1.9 eV, 3.4 at 3.5 eV, 2.7 at 4.4 eV and 6.0 at 7.2 eV.", "Light of 589 nm lies above the direct gap, so the index there is the real part of a complex one, which we haven't tested and which can change fast with the wavelength. The mean index doesn't rise from 656 nm to 486, where it is 2.42 and 1.97, so it has no Abbe number.", "Sunlight (AM1.5G) offers 26.6 mA/cm² above the band gap of 1.57 eV, of which a film 500 nm thick on a mirror, with no reflection at its front, absorbs 20.2 by direct transitions. With only the radiative loss of a perfect absorber with that gap, a film's efficiency would be 23.5%. That is as uncertain as the absorption near the edge.", "The shift exceeds the gap that it corrects, so the strength of the absorption near the edge is uncertain. Where that absorption is strong, the index is uncertain too, even at long wavelengths. In a magnet one shift for all transitions is crude, and those within an ion's own shell, which colour many such crystals, are missing. Its magnetic order, with its orbitals, has less symmetry than the given structure, and so adds to any difference between polarisations. Domains, or warmth, would average that part out.", "HSE06 can hold up moments and open a false gap in a compound of a 4d or 5d metal that is really a metal, as many ruthenates and molybdates are.", "The remaining notes are on the crystal's structure and ground state.", "The magnetic order is undecided, since the lowest states are too close to rank with confidence.", "A distortion to a lower symmetry strains the crystal by up to 0.5% and shifts atoms by up to 0.02 Å, which is averaged out in the structure that is given.", "Without a U, the gap in r²SCAN of a compound with moments on an open d shell can be several times too narrow.", "The ground state leaves out spin–orbit coupling, which is strong on Rh, and can change or remove the moments, and with them the order and any gap."]}, "run_times": {"this_property": ["HSE06 single point with band energies (9 atoms, 84 k-points, bands at 10 k-points, spin-polarised): 25 s on 16 vCPUs (Intel Xeon).", "r²SCAN single point with independent-particle optics (9 atoms, 1,024 k-points, 62 bands, k·p interpolation between the k-points, spin-polarised): 90 s on 16 vCPUs (Intel Xeon).", "r²SCAN single point with independent-particle optics (9 atoms, 1,024 k-points, 1 k-point for the optics, 16 empty bands, spin-polarised): 91 s on 16 vCPUs (Intel Xeon).", "Together these used 55 vCPU-minutes."]}}